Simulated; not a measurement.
{"formula": "Ca2Au6In3", "space_group": "Cmmm", "property": "relaxed structure and formation energy", "method": {"name": "r²SCAN", "program": "dft", "known_error": "On alloys and other crystals with few anions or none in our tests, it missed measured formation enthalpies by 0.05 eV per atom and volumes by 1.5% on average. Its competing phases and elements may have used any of our builds. Put on one zero, their energies agreed within 0.13 meV per atom in nine of ten, but about one magnetic run in fifty ended in another state."}, "notes": ["A learned potential took the relaxation's first steps, and DFT finished it. No distortion of lower symmetry was looked for, except any that an order of spins or orbitals brings, so the crystal may be unstable against one.", "The values with spin–orbit coupling rest on a further run, with no atom moved. All the others leave it out.", "The hull is built from a list of measured and predicted phases of these elements, in the same method. Most of those were relaxed by a learned potential and then loosely by DFT, which in a few left the potential's cell as it was.", "In our tests the cohesive energies of 22 transition metals missed by 0.4 eV per atom on average, and a compound carries its elements' errors in proportion.", "The states at the Fermi level are averaged over about 0.1 eV.", "A label such as Au1 counts that element's sites, in the structure's order.", "The formation energy is relative to fcc Ca, fcc Au and tetragonal In.", "Our list of phases has no other structure of this formula, so none was compared."], "structure": {"cell": {"a": 9.431, "b": 13.297, "c": 3.967}, "sites": [["Ca", "4g", 0.1981, 0, 0], ["Au", "4j", 0, 0.1095, 0.5], ["Au", "8q", 0.1971, 0.3445, 0.5], ["In", "2c", 0.5, 0, 0.5], ["In", "4i", 0, 0.2654, 0]], "relaxed_in": "r²SCAN", "before_relaxation": {"source": "a calculated one from the Alexandria database", "space_group": "Cmmm", "cell": {"a": 9.514, "b": 13.661, "c": 3.933}, "sites": [["Ca", "4g", 0.1987, 0, 0], ["Au", "4j", 0, 0.1095, 0.5], ["Au", "8q", 0.2007, 0.3453, 0.5], ["In", "2c", 0.5, 0, 0.5], ["In", "4i", 0, 0.2679, 0]]}}, "values": {"formation_energy_eV_per_atom": -0.475, "energy_above_hull_meV_per_atom": 109, "cohesive_energy_eV_per_atom": 3.38, "band_gap_eV": 0.0, "states_at_fermi_level_per_eV_per_atom": 0.37, "unenhanced_sommerfeld_coefficient_mJ_per_K2_per_mol_of_atoms": 0.87, "density_g_per_cm3": 10.72, "volume_Å3_per_atom": 22.61, "magnetic_order": "none", "formation_energy_with_spin_orbit_eV_per_atom": -0.472, "band_gap_with_spin_orbit_eV": 0.0, "states_at_fermi_level_with_spin_orbit_per_eV_per_atom": 0.38, "dimensions_of_bonding": 3, "is_polar": false, "nearest_neighbours_Å": {"Au–Au": 2.7, "Au–In": 2.78, "Ca–Au": 3.03}, "neighbours": {"Ca": "8 Au (4 at 3.03 and 4 at 3.09 Å) and 2 In at 3.47 Å", "Au1": "2 In at 2.87 Å, 3 Au (1 at 2.91 and 2 at 2.92 Å) and 4 Ca at 3.09 Å", "Au2": "2 Au at 2.70 and 2.92 Å, 3 In (1 at 2.78 and 2 at 2.91 Å) and 2 Ca at 3.03 Å", "In1": "4 Au at 2.78 Å and 4 Ca at 3.47 Å", "In2": "6 Au (2 at 2.87 and 4 at 2.91 Å) [trigonal prism]"}, "shortest_distances_of_other_pairs_Å": {"In–In": 3.7, "Ca–Ca": 3.74}, "lowest_mixture_of_other_formulas": [{"formula": "Ca4Au10In3", "space_group": "Cmce", "share_of_atoms": 0.773, "formation_energy_eV_per_atom": -0.668, "structure_is_from": "the Materials Project"}, {"formula": "AuIn2", "space_group": "Fm-3m", "share_of_atoms": 0.136, "formation_energy_eV_per_atom": -0.312, "structure_is_from": "the Materials Project"}, {"formula": "AuIn", "space_group": "Cmcm", "share_of_atoms": 0.091, "formation_energy_eV_per_atom": -0.28, "structure_is_from": "our own calculations"}], "energy_above_that_mixture_meV_per_atom": 109}, "notes_on_the_results": {"notes": ["No lower state came from starting with parallel spins."]}, "run_times": {"relaxation_and_ground_state": ["The learned potential PET-MAD, first guess at the structure, which DFT may not use (11 atoms): 11 s on 4 vCPUs (AMD EPYC).", "r²SCAN single point, 5 runs (11 atoms): from 19 s (144 k-points, light settings) to 43 s (144 k-points, spin-polarised, light settings) on 4 vCPUs (Intel Xeon), summing to 2.6 min.", "r²SCAN relaxation, 2 runs (11 atoms, 5 steps): 14 s (150 k-points) and 18 s (360 k-points) on 16 vCPUs (Intel Xeon).", "r²SCAN single point with band energies (11 atoms, 168 k-points, bands at 167 k-points): 20 s on 16 vCPUs (Intel Xeon).", "r²SCAN single point with density of states (11 atoms, 96 k-points, 768-point k-mesh for the density of states): 23 s on 16 vCPUs (Intel Xeon).", "r²SCAN+SOC single point with density of states (11 atoms, 96 k-points, 768-point k-mesh for the density of states): 79 s on 16 vCPUs (Intel Xeon).", "Together these used 52 vCPU-minutes."]}}